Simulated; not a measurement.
{"guest": "N", "face": "Ni(111)", "about": "N on the face and between the atoms under it. That bears on whether it gathers at the face of a growing film of Ni, or is buried in it.", "coverage": "1 N atom in the cell, or 2.1 on each nm²", "method": "Plane-wave PAW DFT in VASP 6.6.1, with its usual datasets at 450 eV. rev-vdW-DF2 made the structures, from the proposals of the learned potential PET-MAD. RPBE, BEEF-vdW and r²SCAN+rVV10 are single points on those, with all lengths scaled to each one's own lattice. The face is an ideal one, in a small cell with no other defect, and energies are electronic unless they say otherwise. The slab is Ni54, 10.1 Å thick with its lowest 18 atoms held, in a cell of 0.48 nm² by 23.6 Å. Its k-mesh is 3×3 for structures and 5×5 for energies, which are extrapolated from a Gaussian smearing of 0.2 eV, and have a dipole correction. The slab is a ferromagnet in every run, and rev-vdW-DF2's nonlocal term has its form for spin. Against rev-vdW-DF2's, lengths are +1.8% in RPBE, +1.2% in BEEF-vdW, -0.6% in r²SCAN+rVV10. A depth is measured from the surface that a ball of radius 4 Å traces as it rolls over the film's nuclei. An atom is on the face where that is negative, shallow down to 2.15 Å, and deep from there to 4.3 Å.", "search": "PET-MAD relaxed 59 starts of the atom, on the face and under it, and found 9 minima that leave the other atoms on their sites. DFT relaxed the lowest few of each zone. A zone's state is the lowest that ended there. Any structure in which whole planes of the film had slid was set aside, even if lower, since these values are for the unfaulted film. PET-MAD then tried 15 bands between near minima, and 48 pushes of the atom. A top is the highest saddle that DFT converged on the lowest route that was found between two states, and was followed down on both sides. A route may begin at any site on the face whose depth is less than −0.8 Å, since moves along the face are taken to be easier. A lower state or route may exist, and a hop this near the face needn't have the bulk's barrier.", "known_errors": ["Our check against measurements, mostly quoted ones, had only lone atoms in pure metals, with no halogen and only two on a lattice site. It added the interstitials' zero-point energies. For the deepest H's energy against the enthalpy of solution in the bulk, in 14 cases (H), rev-vdW-DF2 was off by a mean 0.11 eV (24% of their mean size), and by 21% in the changes between them, which met our mark. The first figure is 42% in RPBE, 52% in BEEF-vdW and 23% in r²SCAN+rVV10. For the face's state against the deepest, beside the enthalpy of segregation, in 15 cases (C, S, Si and H), rev-vdW-DF2 was off by a mean 0.29 eV (23% of their mean size), and by 56% in the changes between them, which missed our mark. The first figure is 25% in RPBE, 25% in BEEF-vdW and 30% in r²SCAN+rVV10. Those on a lattice site were off by 0.70 eV (50%) and 0.75 eV (79%), against measurements that we had marked beforehand as weak.", "For the barriers against measured ones, most of which are of diffusion in the bulk and were set beside the inner hop's, in 15 cases (C, H, N and O), rev-vdW-DF2 was off by a mean 0.24 eV (18% of their mean size), and by 34% in the changes between them, which missed our mark. The first figure is 17% in RPBE, 19% in BEEF-vdW and 19% in r²SCAN+rVV10.", "In random samples, the differences between a case's states and tops moved by a mean 0.01 eV (1% of their mean size) and at most 0.10 eV, in 174 cases, with two more k-points each way in rev-vdW-DF2. Lone atoms' formation energies then moved by a mean 0.01 eV (1% of their mean size) and at most 0.14 eV, in 171 cases. The Bader charges' grid wasn't tested.", "Our DFT code, a second code with its own datasets, differed on the energies between states and tops by a mean 0.02 eV (1% of their mean size) and at most 0.14 eV, in 122 cases, and in r²SCAN+rVV10 by a mean 0.02 eV (1% of their mean size) and at most 0.15 eV, in 122 cases. It didn't repeat the formation energies.", "On lattice sites, a larger slab moved those differences in rev-vdW-DF2 by a mean 0.11 eV (13% of their mean size) and at most 0.53 eV, in 18 cases, and the formation energies by a mean 0.09 eV (5% of their mean size) and at most 0.59 eV, in 20 cases.", "Between the atoms, a larger slab moved those differences in rev-vdW-DF2 by a mean 0.08 eV (4% of their mean size) and at most 0.37 eV, in 9 cases, and the formation energies by a mean 0.05 eV (4% of their mean size) and at most 0.20 eV, in 9 cases.", "With three times the starts, on the same potential, 1 of 119 states and 1 of 15 tops were new or over 0.05 eV lower."], "states": {"on the face": {"formation_energy_eV": {"from": "NH3 less 3/2 H2, in the gas", "rev-vdW-DF2": 0.57, "RPBE": 0.95, "BEEF-vdW": 0.84, "r²SCAN+rVV10": 0.8, "range": "0.38 eV, 48% of their mean size", "signs": "agree"}, "in_rev-vdW-DF2": {"depth_Å": -1.23, "height_over_the_clean_face's_outermost_atoms_Å": 1.09, "nearest_neighbours_Å": {"Ni": [1.76, 1.76, 1.76]}, "bader_charge_e": -0.72, "largest_move_of_a_film_atom_Å": 0.11, "strain_energy_of_the_film_without_its_guests_on_the_structures_mesh_eV": 0.13, "change_of_the_cell's_moment_μB": -1.5, "wavenumbers_cm-1": "508 510 562", "it_and_its_neighbours_Å": "N 0.00 0.00 1.09; Ni 0.00 -1.46 0.10; Ni 1.26 0.73 0.10; Ni -1.26 0.73 0.10"}}, "shallow": {"formation_energy_eV": {"from": "NH3 less 3/2 H2, in the gas", "rev-vdW-DF2": 1.12, "RPBE": 1.69, "BEEF-vdW": 1.51, "r²SCAN+rVV10": 1.56, "range": "0.57 eV, 39% of their mean size", "signs": "agree"}, "energy_over_that_on_the_face_eV": {"rev-vdW-DF2": 0.55, "RPBE": 0.73, "BEEF-vdW": 0.67, "r²SCAN+rVV10": 0.76, "range": "0.21 eV, 31% of their mean size", "signs": "agree"}, "in_rev-vdW-DF2": {"depth_Å": 0.69, "height_over_the_clean_face's_outermost_atoms_Å": -0.8, "nearest_neighbours_Å": {"Ni": [1.81, 1.81, 1.81, 1.89, 1.89, 1.89]}, "bader_charge_e": -0.95, "largest_move_of_a_film_atom_Å": 0.2, "strain_energy_of_the_film_without_its_guests_on_the_structures_mesh_eV": 0.48, "change_of_the_cell's_moment_μB": -2.7, "wavenumbers_cm-1": "541 550 553", "it_and_its_neighbours_Å": "N 0.00 0.00 -0.80; Ni 0.00 -1.53 0.17; Ni 1.32 0.76 0.17; Ni -1.32 0.76 0.17; Ni -1.26 -0.73 -1.99; Ni 0.00 1.46 -1.99; Ni 1.26 -0.73 -1.99"}}, "deep": {"formation_energy_eV": {"from": "NH3 less 3/2 H2, in the gas", "rev-vdW-DF2": 1.51, "RPBE": 2.03, "BEEF-vdW": 1.86, "r²SCAN+rVV10": 1.88, "range": "0.52 eV, 29% of their mean size", "signs": "agree"}, "energy_over_that_on_the_face_eV": {"rev-vdW-DF2": 0.94, "RPBE": 1.08, "BEEF-vdW": 1.02, "r²SCAN+rVV10": 1.08, "range": "0.14 eV, 14% of their mean size", "signs": "agree"}, "in_rev-vdW-DF2": {"depth_Å": 2.99, "height_over_the_clean_face's_outermost_atoms_Å": -2.96, "nearest_neighbours_Å": {"Ni": [1.83, 1.83, 1.83, 1.84, 1.84, 1.84]}, "bader_charge_e": -0.95, "largest_move_of_a_film_atom_Å": 0.16, "strain_energy_of_the_film_without_its_guests_on_the_structures_mesh_eV": 0.41, "change_of_the_cell's_moment_μB": -2.6, "wavenumbers_cm-1": "558 564 573", "it_and_its_neighbours_Å": "N 0.00 0.00 -2.96; Ni 1.29 -0.74 -4.03; Ni 0.00 1.49 -4.03; Ni -1.29 -0.74 -4.03; Ni 1.28 0.74 -1.87; Ni -1.28 0.74 -1.87; Ni 0.00 -1.48 -1.87"}}}, "barriers": {"rates": "By transition-state theory for one atom, at kT/h over the highest in free energy of the top and the two states, with no tunnelling or count of equivalent paths. Only that atom vibrates, harmonically and as in rev-vdW-DF2, with modes under 50 cm⁻¹ raised to that. At a top it has the two modes across its own motion.", "°C": [200, 300, 400], "from the face to the shallow state": {"route": "PET-MAD's route has 1 saddle. DFT tried the tops of 2 routes.", "inward": {"barrier_eV": {"rev-vdW-DF2": 1.09, "RPBE": 1.23, "BEEF-vdW": 1.14, "r²SCAN+rVV10": 1.25, "range": "0.16 eV, 14% of their mean size"}, "rev-vdW-DF2_zero_point_change_to_the_top_eV": -0.02, "rev-vdW-DF2_prefactor_at_300_°C_per_s": "8.1e+12", "log10_rate_constant_per_s": {"rev-vdW-DF2": [1.5, 3.5, 4.9], "RPBE": [0.1, 2.3, 3.9], "BEEF-vdW": [1.0, 3.1, 4.6], "r²SCAN+rVV10": [-0.2, 2.1, 3.8], "range": [1.7, 1.4, 1.1]}}, "outward": {"barrier_eV": {"rev-vdW-DF2": 0.55, "RPBE": 0.49, "BEEF-vdW": 0.46, "r²SCAN+rVV10": 0.49, "range": "0.09 eV, 18% of their mean size"}, "rev-vdW-DF2_zero_point_change_to_the_top_eV": -0.03, "rev-vdW-DF2_prefactor_at_300_°C_per_s": "8.6e+12", "log10_rate_constant_per_s": {"rev-vdW-DF2": [7.4, 8.4, 9.1], "RPBE": [7.9, 8.8, 9.5], "BEEF-vdW": [8.2, 9.1, 9.7], "r²SCAN+rVV10": [8.0, 8.9, 9.5], "range": [0.8, 0.7, 0.6]}}, "top_in_rev-vdW-DF2": {"depth_Å": 0.34, "height_over_the_clean_face's_outermost_atoms_Å": -0.23, "nearest_neighbours_Å": {"Ni": [1.72, 1.75, 1.86, 1.9]}, "bader_charge_e": -0.91, "largest_move_of_a_film_atom_Å": 0.88, "strain_energy_of_the_film_without_its_guests_on_the_structures_mesh_eV": 1.39, "change_of_the_cell's_moment_μB": -2.1, "wavenumbers_cm-1": "456 748", "it_and_its_neighbours_Å": "N 0.00 0.00 -0.23; Ni 0.52 -1.26 0.82; Ni -0.97 1.41 0.14; Ni -0.71 -0.22 -1.93; Ni 1.54 1.09 0.00"}, "minima_on_its_two_sides_in_rev-vdW-DF2": {"outer": {"is": "shallow", "depth_Å": 0.21, "eV_against_the_top_on_the_structures_mesh": -0.03}, "inner": {"is": "shallow", "depth_Å": 0.7, "eV_against_the_top_on_the_structures_mesh": -0.57}}}, "from the shallow state to the deep state": {"route": "PET-MAD's route has 2 saddles, of which DFT tried the highest 1. DFT tried the tops of 2 routes.", "inward": {"barrier_eV": {"rev-vdW-DF2": 2.03, "RPBE": 1.83, "BEEF-vdW": 1.86, "r²SCAN+rVV10": 2.06, "range": "0.23 eV, 12% of their mean size"}, "rev-vdW-DF2_zero_point_change_to_the_top_eV": -0.01, "rev-vdW-DF2_prefactor_at_300_°C_per_s": "6.7e+12", "log10_rate_constant_per_s": {"rev-vdW-DF2": [-8.7, -5.0, -2.3], "RPBE": [-6.7, -3.2, -0.8], "BEEF-vdW": [-7.0, -3.5, -1.1], "r²SCAN+rVV10": [-9.0, -5.2, -2.5], "range": [2.3, 2.0, 1.7]}}, "outward": {"barrier_eV": {"rev-vdW-DF2": 1.63, "RPBE": 1.49, "BEEF-vdW": 1.51, "r²SCAN+rVV10": 1.73, "range": "0.24 eV, 15% of their mean size"}, "rev-vdW-DF2_zero_point_change_to_the_top_eV": -0.01, "rev-vdW-DF2_prefactor_at_300_°C_per_s": "7.0e+12", "log10_rate_constant_per_s": {"rev-vdW-DF2": [-4.5, -1.5, 0.7], "RPBE": [-3.0, -0.2, 1.8], "BEEF-vdW": [-3.2, -0.4, 1.6], "r²SCAN+rVV10": [-5.6, -2.3, -0.1], "range": [2.6, 2.1, 1.9]}}, "top_in_rev-vdW-DF2": {"depth_Å": 1.91, "height_over_the_clean_face's_outermost_atoms_Å": -2.12, "nearest_neighbours_Å": {"Ni": [1.69, 1.69, 1.69, 1.95]}, "bader_charge_e": -0.84, "largest_move_of_a_film_atom_Å": 0.26, "strain_energy_of_the_film_without_its_guests_on_the_structures_mesh_eV": 1.15, "change_of_the_cell's_moment_μB": -3.0, "wavenumbers_cm-1": "778 785", "it_and_its_neighbours_Å": "N 0.00 0.00 -2.12; Ni 1.46 0.84 -1.99; Ni -1.46 0.84 -1.99; Ni 0.00 -1.69 -1.99; Ni 0.00 0.00 -0.17"}, "minima_on_its_two_sides_in_rev-vdW-DF2": {"outer": {"is": "shallow", "depth_Å": 1.45, "eV_against_the_top_on_the_structures_mesh": -1.06}, "inner": {"is": "deep", "depth_Å": 3.0, "eV_against_the_top_on_the_structures_mesh": -1.63}}}}, "run_times": ["rev-vdW-DF2 single points on a crystal at several volumes in VASP (1 atoms): 356 s on 16 vCPUs (AMD EPYC).", "RPBE single points on a crystal at several volumes in VASP (1 atoms): 41 s on 16 vCPUs (AMD EPYC).", "BEEF-vdW single points on a crystal at several volumes in VASP (1 atoms): 380 s on 16 vCPUs (AMD EPYC).", "r²SCAN+rVV10 single points on a crystal at several volumes in VASP (1 atoms): 106 s on 16 vCPUs (AMD EPYC).", "a search with the learned potential PET-MAD, 6 runs (54 to 55 atoms): 3 to 561 s each on 16 vCPUs (AMD EPYC, Intel Xeon).", "rev-vdW-DF2 relaxation of a slab in VASP, with the learned potential PET-MAD choosing the steps, 7 runs (54 to 55 atoms): 1,808 to 3,276 s each on 16 vCPUs (AMD EPYC).", "rev-vdW-DF2 single point on a slab in VASP, with Bader's charges by critic2, 7 runs (54 to 55 atoms): 2,245 to 4,289 s each on 16 vCPUs (AMD EPYC, Intel Xeon).", "RPBE, BEEF-vdW and r²SCAN+rVV10 single points on a slab in VASP, 6 runs (54 to 55 atoms): 6,149 to 17,163 s each on 16 vCPUs (AMD EPYC).", "rev-vdW-DF2 test for spin, force constants of a guest, and single point without it in VASP, 5 runs (55 atoms): 2,374 to 3,960 s each on 16 vCPUs (AMD EPYC).", "rev-vdW-DF2 search for a saddle in VASP, with the learned potential PET-MAD choosing the steps, 4 runs (55 atoms): 3,429 to 7,891 s each on 16 vCPUs (AMD EPYC).", "rev-vdW-DF2 relaxations from a saddle's two sides in VASP, with the learned potential PET-MAD choosing the steps, 2 runs (55 atoms): 5,454 to 6,052 s each on 16 vCPUs (AMD EPYC).", "rev-vdW-DF2 band between two minima in VASP, with the learned potential PET-MAD choosing the steps (55 atoms): 17,211 s on 32 vCPUs (AMD EPYC).", "rev-vdW-DF2 relaxation of a molecule, and its single points in four functionals, in VASP, 2 runs (2 to 4 atoms): 132 to 197 s each on 16 vCPUs (AMD EPYC, Intel Xeon)."]}